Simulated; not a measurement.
{"formula": "FeRh6Ir", "space_group": "Fm-3m", "property": "Mössbauer parameters", "of": {"nucleus": "193Ir"}, "method": {"name": "r²SCAN", "program": "dft", "known_error": "These runs use the DFT code's usual PAW data, as the ground state did."}, "notes": ["The hyperfine field rests on the calculated magnetic order, leaves out its orbital and dipolar parts, which can be as large, and isn't given as a value. It has hardly been tested at this nucleus, and may be several times off.", "Spin–orbit coupling is left out, which can move the gradients at and beside Ir. In our tests it moved some heavy elements' by next to nothing, and Bi's in Bi₂Se₃ by over half.", "The gradients are those of the magnetic state, whose order, uneven filling of the orbitals or slight distortion can give a site a gradient or an asymmetry that the structure's symmetry forbids.", "The remaining notes are on the crystal's structure and ground state.", "r²SCAN can give a metal moments that are too large, or that the real one lacks, and can choose the wrong order."], "caution": "The crystal's structure or ground state is in some doubt; see the notes after the results.", "structure": {"cell": {"a": 7.59}, "sites": [["Fe", "4a", 0, 0, 0], ["Rh", "24d", 0, 0.25, 0.25], ["Ir", "4b", 0.5, 0.5, 0.5]], "relaxed_in": "r²SCAN", "starting_structure": "a guess, made by putting other elements into another crystal's structure, and relaxing or resizing it with learned potentials"}, "values": {"sites": {"Ir": {"isomer_shift_mm_per_s": 0.91, "quadrupole_splitting_mm_per_s": -0.11, "contact_hyperfine_field_T": null}}}, "ground_state": {"method": "r²SCAN", "program": "dft", "energy_above_hull_meV_per_atom": 0, "magnetic_order": "antiferromagnetic"}, "notes_on_the_results": {"notes": ["The parameters are for atoms at rest. Velocities are for the γ ray of 73 keV. The splitting has the sign of eQVzz, for the ground level's tabulated quadrupole moment Q of +751 mb (Stone, IAEA, INDC(NDS)-0833, 2021).", "At Ir, a coarser mesh of k-points changes the quadrupole splitting by 0.04 mm/s.", "So its gradient, in 10²¹ V/m², isn't given as a value: Vzz = −0.69 along ⟨100⟩ and η = 0.", "At Ir the calculation gives a contact hyperfine field of size 4.4 T.", "By Löwdin's projections in the DFT code, Ir's d orbitals hold 7.83 electrons, and dxy + dx²−y² − (dxz + dyz)/2 − dz² is 0.00, with z along the axis of Vzz. These counts move charge from anions to cations, so they compare only between sites with like neighbours, and to about 0.03 electron. A positive imbalance makes Vzz more positive, but uneven p orbitals, which aren't counted, often outweigh it.", "The isomer shift is against Ir metal, from the density at the nucleus by a straight line that is fitted to the measured shifts of 7 sites. So few sites make the known error itself unsure, and five of them are complex ions, which we calculated in salts of our own choice.", "The structure's symmetry would allow no gradient at Ir, but the magnetic order, or a distortion too slight to be shown, breaks that symmetry.", "The remaining notes are on the crystal's structure and ground state.", "In its magnetic order, a distortion strains the crystal by up to 0.2%, which is averaged out in the structure that is given."]}, "run_times": {"this_property": ["r²SCAN single point with electric field gradients (16 atoms, 864 k-points, spin-polarised): 2.4 min on 16 vCPUs (Intel Xeon).", "r²SCAN single point with electric field gradients on a coarser k-mesh as a check (16 atoms, 392 k-points, spin-polarised): 2.3 min on 4 vCPUs (Intel Xeon).", "r²SCAN single point (16 atoms, 392 k-points, spin-polarised): 38 s on 16 vCPUs (AMD EPYC).", "Together these used 58 vCPU-minutes."]}}